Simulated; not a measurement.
{"fragment": "SiIN(C(CH3)(NCH(CH3)2))(CH(CH3)2)", "formula": "SiC8H17N2I", "face": "CoSi₂(111)", "about": "Part of a network of reactions for the thermal atomic layer deposition of CoSi2 on itself. The slab was cut from the crystal at rev-vdW-DF2's lattice (a = 5.349 Å), and is 10.7 Å thick, with its lowest 50% of atoms held and Si outermost. In rev-vdW-DF2 it had the lowest surface energy of 18 endings of 9 low-index faces that aren't polar, each in its smallest cell, at chemical potentials midway between those of the film's equilibria with its two neighbouring solids. In rev-vdW-DF2's tests of this slab with Cl, CO and an adatom, a finer k-mesh than the energies' moved an energy of adsorption by up to 0.02 eV (1.6%), a wider cell (where the site was the same) by 0.01 eV (1.2%), and more held layers by 0.09 eV (7.5%), where the percentages are of those energies' mean size.", "method": "Plane-wave PAW DFT. rev-vdW-DF2 made the structures and vibrations, from starts that learned potentials proposed, and r²SCAN+rVV10, optB88-vdW and RPBE are single points on those structures. optB88-vdW is close kin to rev-vdW-DF2, so their agreement shows little, and RPBE has no dispersion, so it binds large fragments too weakly. A star marks what is adsorbed. Each fragment is alone in its cell on a clean face, where a film that grows is crowded and rough. Energies are electronic, with no zero-point energy unless they say so. The slab is Co48Si96, with its lowest 72 atoms held, in a cell of 1.49 nm² by 30 Å, with a dipole correction. Its k-mesh is 2×2 shifted for structures and 3×3 shifted for energies, which are extrapolated from a Gaussian smearing of 0.2 eV. Each energy had a search for lower electronic states. rev-vdW-DF2's also tested for a magnet, and the other methods have spin only where it found one. Free molecules and solids were relaxed in rev-vdW-DF2 too, in cells and meshes of their own, and each method has one cutoff for them and the slab. Atoms count as bonded within 1.22 times the sum of their covalent radii plus 0.1 Å, and hollows of different stacking aren't told apart. Wavenumbers are with the slab held still, so by the reduced mass the stretch of a bond to one of its atoms is too low, by up to about half where that atom is much the lighter.", "search": "The learned potential PET-MAD relaxed 112 starts, which were made by docking it at random sites. It then tried 96 changes to the lowest. Another learned potential relaxed 144 more starts. DFT relaxed 4 of the proposed structures.", "known_errors": ["Against 9 binding energies of H, O and small molecules on Ru, Rh and Ir, derived from measurements, the mean absolute error was 0.33 eV (29% of the mean size) in rev-vdW-DF2, 0.49 (43%) in r²SCAN+rVV10, 0.33 (29%) in optB88-vdW and 0.29 (25%) in RPBE. In rev-vdW-DF2, all of them were too strong. RPBE's error is mostly that of NH₃ and two alkanes, which it binds too weakly or not at all. In rev-vdW-DF2, 7 differences between them of over 0.2 eV (0.61 on average) were 25% off, and 100% had the right sign. So rev-vdW-DF2 missed our pass mark (0.2 eV and 25%, with differences under 50% off and 85% right in sign). Trends between faces are barely tested. No measured case had a halogen, a precursor or a large ligand, or was on Mo or a compound.", "A random 75 early fragments were searched again, about three times as hard and from another seed. In rev-vdW-DF2 that found a state over 0.1 eV lower (3% of a mean formation energy) in 6 of them, by at most 0.8 eV. The larger ones among them had had about 50 to 65 starts on PET-MAD, where later ones have 112."], "first_starts_that_became_something_else_on_PET-MAD": {"[CH3][CH]([CH3])[N]1[C]2([CH3])[N]([CH]([CH3])[CH3])[Si]12[I]*": 18, "SiN(C(CH3)(NCH(CH3)2))(CH(CH3)2)* + I*": 15, "CH3CH(CH3)NCCH3* + SiINCH(CH3)2*": 3, "[CH3][CH]([CH3])[N]1[Si]2[N]([CH]([CH3])[CH3])[C]12[CH3]* + I*": 2, "others": 4}, "formation_energy_eV": {"reaction": "8 CH4(g) + 2 NH3(g) + SiH4(g) + HI(g) → SiIN(C(CH3)(NCH(CH3)2))(CH(CH3)2)* + 13 H2(g)", "rev-vdW-DF2": 3.66, "r²SCAN+rVV10": 4.28, "optB88-vdW": 3.51, "RPBE": 7.48, "range": "3.97 eV, 84% of their mean size (0.77 eV without RPBE)", "signs": "agree"}, "in_rev-vdW-DF2": {"bonded": "N to 1 Si; Si to 1 Co and 2 Si", "bonds_to_the_slab_Å": {"N6–Si(s)": [1.95], "Si18–Co(s)": [2.19], "Si18–Si(s)": [2.31, 2.81]}, "own_bonds_Å": {"C1–C5": 1.5, "C5–N6": 1.33, "N6–C7": 1.49, "C7–C9": 1.53, "C7–C13": 1.53, "C5–N17": 1.35, "N17–Si18": 1.82, "Si18–I19": 2.53, "N17–C20": 1.5, "C20–C22": 1.53, "C20–C26": 1.53}, "bader_charge_e": -0.23, "bader_charges_e": {"C1": 0.02, "C5": 1.01, "N6": -1.34, "C7": 0.3, "C9": 0.01, "C13": 0.02, "N17": -1.41, "Si18": 1.1, "I19": -0.47, "C20": 0.3, "C22": 0.01, "C26": 0.02}, "work_function_eV": {"clean": 5.15, "with_it": 3.98}, "d_band_centre_of_the_bonded_atoms_when_clean_eV": -1.25, "largest_move_of_a_slab_atom_Å": 0.32, "poses_and_their_eV_above_it_on_the_structures_mesh": [["N to 1 Si; Si to 1 Co and 2 Si", 0.0], ["N to 1 Si; Si to 1 Co and 2 Si", 0.07], ["N to 1 Si; Si to 1 Co and 2 Si", 0.08]], "structure_Å": "C1 0.00 0.00 4.37; H2 -0.85 0.30 4.99; H3 0.92 0.30 4.89; H4 0.01 -1.10 4.27; C5 -0.06 0.64 3.02; N6 1.00 0.71 2.22; C7 2.39 0.55 2.73; H8 2.99 0.66 1.80; C9 2.74 -0.84 3.27; H10 2.48 -0.98 4.33; H11 2.26 -1.63 2.67; H12 3.83 -0.99 3.18; C13 2.82 1.71 3.62; H14 2.28 1.75 4.58; H15 2.67 2.67 3.10; H16 3.89 1.61 3.85; N17 -1.21 1.19 2.57; Si18 -1.00 2.68 1.55; I19 -0.38 4.41 3.29; C20 -2.58 0.84 3.08; H21 -3.22 1.06 2.20; C22 -2.77 -0.64 3.39; H23 -2.21 -1.28 2.69; H24 -2.50 -0.92 4.41; H25 -3.84 -0.89 3.25; C26 -3.06 1.75 4.21; H27 -2.45 1.65 5.12; H28 -4.10 1.48 4.46; H29 -3.05 2.81 3.91; Si(s) 0.80 0.92 0.29; Co(s) -0.30 2.81 -0.53; Si(s) -2.72 2.92 0.03"}, "run_times": ["a search for a fragment's poses with the learned potential PET-MAD (173 atoms): 2,699 s on 16 vCPUs (Intel Xeon).", "relaxations with a learned potential, and not DFT (173 atoms): 56 s on one shared H100.", "rev-vdW-DF2 relaxation of a slab, 5 runs (144 to 173 atoms): 66 to 596 s each on 16 vCPUs (AMD EPYC, Intel Xeon).", "rev-vdW-DF2 single point on a slab, with a search for lower electronic states, 3 runs (144 to 173 atoms): 41 to 1,056 s each on 16 vCPUs (AMD EPYC, Intel Xeon).", "r²SCAN+rVV10 single point on a slab, with a search for lower electronic states, 2 runs (144 to 173 atoms): 256 to 511 s each on 16 vCPUs (AMD EPYC, Intel Xeon).", "optB88-vdW single point on a slab, with a search for lower electronic states, 2 runs (144 to 173 atoms): 76 to 126 s each on 16 vCPUs (AMD EPYC, Intel Xeon).", "RPBE single point on a slab, with a search for lower electronic states, 2 runs (144 to 173 atoms): 65 to 104 s each on 16 vCPUs (AMD EPYC).", "rev-vdW-DF2 force constants of an adsorbate by finite differences in the DFT code, 5 runs (173 atoms): 799 to 2,511 s each on 16 vCPUs (AMD EPYC, Intel Xeon)."]}